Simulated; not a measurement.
{"material": "amorphous SiO₂/largely crystalline HfO₂ with an oxide layer of 75% Ta and 25% Nb", "family": "dipole layers between amorphous silica and largely crystalline hafnia", "design": {"dopant": "Ta", "codopant": "Nb", "share": 25}, "added_cations_1e14_per_cm2": {"Nb": 1.81, "Ta": 5.44}, "method": "Learned potentials made this structure. NEP89 quenched the two films, and PET-MAD relaxed them, and then, with every mass set to 25 u, melted the middle of the stack at 5000 K, held it at 3200 K for 4.5 ps, cooled it to 1400 K in 9 ps and then to 100 K, and relaxed it. r²SCAN at 500 eV (PAW, Γ point, dipole correction) then relaxed it for up to 12 steps, towards 0.12 eV/Å. Atoms tagged 0 stayed where the potentials put them, and those tagged 2 moved as one body. The undoped stacks' and crystalline oxides' values were calculated beforehand in the DFT code, with the same PAW files. A threshold shift is the vacuum step of a blank, which is the same stack with a layer of HfO₂, less this stack's.", "check_against_measurements": "This method missed its check: for six elements, differences between mean shifts were 0.32 V off, where 0.25 was allowed and predicting no change gives 0.44. That supports a large change's direction, and not its size. The other quantities are unchecked. No measured shift was compared for Nb.", "limits": "There is no silicon channel, gate metal or fixed charge, and the layer was put at the interface by hand. The potentials have no explicit long-range electrostatics. PET-MAD's energies favour large dipoles more than r²SCAN's do, so it probably exaggerates differences between layers. The slab's free faces can set its gap. The melt's height is fixed by an assumed volume for each oxide, which the added thickness mostly repeats.", "note": "This is one small glass. Its step scatters from glass to glass by 0.6 to 1.2 V, depending on the layer, so only the mean of many is a prediction. A state's shares are as the DFT code divides it among the atoms, and another division would give other shares.", "zero_of_the_shifts": "The blank only adds HfO₂ to HfO₂, which should shift nothing, yet its vacuum step lies 0.26 ± 0.05 V from that of the stack with no layer, for an unknown cause. So the zero of these shifts is unsure by about that much, and those from the blank were mostly more negative than the measured ones. This layer's mean shift is negative from the blank and positive from the stack with no layer, so the calculation doesn't show which way it moves a threshold.", "threshold_shift_of_all_cells_V": {"mean": -0.196, "standard_error": 0.076, "cells": 127, "mean_from_the_stack_with_no_layer": 0.067}, "r2SCAN": {"vacuum_step_hafnia_less_silica_eV": -1.892, "slab_gap_eV": 3.384, "highest_filled_state_shares": {"O": 0.95, "Si": 0.05, "Hf": 0.0, "Ta": 0.0, "Nb": 0.0}, "lowest_empty_state_shares": {"O": 0.35, "Si": 0.0, "Hf": 0.1, "Ta": 0.45, "Nb": 0.09}, "threshold_shift_V": 0.051, "largest_force_left_eV_per_angstrom": 0.073, "dopants": {"Nb": {"effective_coordination_number": 4.07, "oxygen_bond_angstrom": 1.872, "share_of_its_oxygens_on_Si": 0.1, "share_of_its_oxygens_on_Hf": 0.7}, "Ta": {"effective_coordination_number": 4.92, "oxygen_bond_angstrom": 1.937, "share_of_its_oxygens_on_Si": 0.25, "share_of_its_oxygens_on_Hf": 0.57}}, "Si_O_Si_bridges": 43, "oxygens_on_one_Si": 11, "O_O_bonds": 0}, "structure_from_the_learned_potentials": {"cell_angstrom": [10.5, 10.5, 30.0], "elements": "O Si O Si O O Si Si O Si O Si O O O O Si O O O O Si Si O O O Si O O O O O Si O O O O Si O O O O Si O O Si Si Si O O O Si O O Si O O O O O O Si Si O O O O O Si Si Si Si O Hf O O Hf O O O Hf Hf O O O Hf O Hf O Hf O O Hf O O O O Hf O O O O O Hf Hf O O Hf Hf O O Hf Hf O Hf O O Hf O O O O O O O O Hf O Hf O Hf O O O O O O Hf O O O Hf Hf Hf O Ta O Nb O O Ta O Nb O O O O Ta O Ta O O Ta Ta O O O O O O O O", "tags": "0011100001111100010101111001100101010111011010111111001101100000000000111122222221121211112122221211111121212222222221211112222111221212111121111111111111111111111111111111", "positions_angstrom": [[10.264, 2.8, 5.598], [2.263, 7.018, 7.143], [5.271, 5.214, 12.329], [8.846, 10.164, 10.873], [3.886, 8.283, 10.608], [3.798, 2.827, 8.388], [10.419, 5.594, 7.638], [8.931, 3.667, 6.107], [3.517, 6.931, 6.14], [6.432, 6.234, 11.759], [5.761, 2.199, 9.758], [4.452, 3.191, 9.824], [9.816, 4.475, 12.084], [5.377, 10.4, 10.932], [2.628, 7.058, 8.723], [5.298, 7.05, 7.964], [6.586, 6.3, 8.556], [10.431, 0.105, 11.041], [7.691, 7.498, 8.621], [9.287, 6.706, 10.799], [1.378, 5.684, 6.96], [10.491, 1.716, 14.071], [3.889, 9.738, 11.298], [9.293, 2.638, 10.175], [2.575, 0.043, 10.795], [4.754, 1.205, 6.446], [3.985, 2.627, 6.783], [7.768, 0.596, 10.067], [10.31, 3.122, 14.835], [5.816, 10.239, 8.417], [1.142, 0.468, 6.229], [6.124, 7.791, 12.123], [9.658, 3.0, 8.669], [2.527, 3.829, 16.347], [2.437, 2.69, 6.235], [2.983, 4.754, 13.205], [10.167, 6.987, 8.415], [9.324, 6.009, 12.232], [4.422, 4.792, 9.949], [8.038, 9.742, 12.219], [7.506, 3.908, 5.321], [1.307, 8.275, 10.668], [6.204, 0.647, 9.716], [3.308, 9.922, 7.539], [1.541, 1.142, 14.023], [5.055, 7.336, 6.376], [1.159, 9.86, 10.258], [9.07, 7.517, 9.438], [6.638, 5.944, 10.17], [9.716, 1.933, 12.658], [9.173, 9.048, 9.77], [3.753, 4.808, 11.611], [1.452, 8.335, 6.635], [1.031, 9.946, 8.635], [2.604, 7.335, 10.296], [3.782, 3.085, 11.369], [5.306, 8.948, 6.153], [2.671, 6.012, 11.195], [7.76, 5.934, 12.681], [5.923, 6.235, 5.511], [10.247, 4.506, 8.821], [1.723, 9.815, 7.213], [6.281, 4.722, 6.082], [6.855, 5.044, 7.571], [4.933, 3.802, 6.154], [8.547, 2.899, 7.49], [9.44, 5.187, 6.417], [0.447, 2.175, 8.084], [0.943, 2.064, 6.514], [4.836, 10.209, 7.111], [9.043, 10.169, 16.057], [9.072, 3.08, 11.715], [2.057, 6.454, 15.461], [8.933, 4.073, 15.878], [0.601, 6.294, 24.616], [0.595, 8.736, 24.677], [9.35, 2.348, 24.254], [2.346, 6.343, 22.657], [4.096, 6.293, 24.614], [2.347, 1.096, 22.673], [2.346, 7.589, 24.246], [5.916, 6.252, 20.601], [6.579, 2.732, 19.994], [9.347, 9.068, 22.864], [0.441, 7.61, 17.122], [5.849, 2.348, 24.255], [3.957, 10.42, 21.053], [5.549, 1.062, 20.378], [3.955, 2.22, 19.941], [2.376, 5.854, 20.083], [5.844, 6.347, 22.656], [4.736, 5.782, 15.882], [0.6, 4.93, 23.139], [2.347, 3.814, 22.858], [7.598, 8.736, 24.679], [0.598, 3.492, 24.673], [7.526, 0.014, 20.847], [9.347, 7.592, 24.247], [9.29, 8.245, 19.21], [1.765, 7.685, 19.277], [5.558, 7.745, 19.367], [1.084, 1.391, 19.002], [2.003, 4.155, 19.118], [9.246, 6.512, 20.537], [4.097, 10.182, 23.155], [0.568, 10.227, 20.745], [9.35, 6.344, 22.66], [9.892, 1.523, 20.672], [7.599, 10.184, 23.157], [5.849, 3.818, 22.86], [7.599, 1.05, 24.632], [2.348, 2.345, 24.255], [0.597, 10.182, 23.156], [9.351, 3.814, 22.856], [7.601, 4.93, 23.136], [0.601, 1.048, 24.632], [4.096, 8.734, 24.675], [0.62, 9.407, 18.736], [4.099, 1.048, 24.631], [3.629, 6.196, 18.287], [4.112, 5.397, 21.01], [8.846, 5.706, 18.725], [5.888, 10.445, 18.679], [5.849, 9.072, 22.868], [7.601, 3.493, 24.67], [5.848, 1.1, 22.673], [5.847, 7.59, 24.246], [6.231, 1.06, 13.378], [5.766, 9.874, 16.572], [9.79, 10.244, 17.516], [4.097, 4.93, 23.138], [2.346, 9.068, 22.864], [7.676, 5.116, 20.967], [9.348, 1.094, 22.674], [7.516, 7.636, 20.954], [7.596, 6.295, 24.61], [0.841, 2.474, 21.341], [2.409, 1.318, 20.625], [0.522, 5.615, 20.922], [1.625, 1.464, 16.586], [4.097, 3.491, 24.671], [8.83, 7.142, 17.226], [2.583, 7.532, 17.261], [7.239, 8.992, 19.51], [9.657, 5.95, 15.707], [0.412, 7.387, 15.006], [7.242, 5.984, 16.574], [6.272, 2.869, 13.414], [4.741, 3.334, 14.514], [1.454, 8.983, 14.899], [3.496, 4.672, 14.988], [7.087, 8.26, 17.504], [7.663, 3.873, 19.064], [7.69, 3.334, 17.329], [2.177, 9.583, 17.397], [4.212, 9.648, 12.884], [6.087, 5.256, 18.811], [1.414, 3.023, 17.745], [9.207, 3.029, 19.672], [6.198, 9.514, 12.962], [4.533, 8.206, 16.858], [10.294, 6.834, 13.28], [5.616, 6.587, 17.415], [2.296, 0.154, 15.528], [6.251, 9.06, 14.711], [7.52, 3.337, 14.616], [4.138, 0.283, 15.735], [10.306, 3.693, 17.358], [9.201, 8.569, 15.577], [9.735, 0.546, 14.912], [7.546, 0.194, 16.306], [7.454, 3.195, 11.919]]}, "structure_after_r2SCAN": {"cell_angstrom": [10.5, 10.5, 30.0], "elements": "O Si O Si O O Si Si O Si O Si O O O O Si O O O O Si Si O O O Si O O O O O Si O O O O Si O O O O Si O O Si Si Si O O O Si O O Si O O O O O O Si Si O O O O O Si Si Si Si O Hf O O Hf O O O Hf Hf O O O Hf O Hf O Hf O O Hf O O O O Hf O O O O O Hf Hf O O Hf Hf O O Hf Hf O Hf O O Hf O O O O O O O O Hf O Hf O Hf O O O O O O Hf O O O Hf Hf Hf O Ta O Nb O O Ta O Nb O O O O Ta O Ta O O Ta Ta O O O O O O O O", "tags": "0011100001111100010101111001100101010111011010111111001101100000000000111122222221121211112122221211111121212222222221211112222111221212111121111111111111111111111111111111", "positions_angstrom": [[10.264, 2.8, 5.598], [2.263, 7.018, 7.143], [5.212, 5.238, 12.321], [8.855, 10.139, 10.89], [3.887, 8.301, 10.562], [3.798, 2.827, 8.388], [10.419, 5.594, 7.638], [8.931, 3.667, 6.107], [3.517, 6.931, 6.14], [6.4, 6.202, 11.723], [5.799, 2.198, 9.704], [4.485, 3.176, 9.803], [9.739, 4.383, 12.087], [5.364, 10.422, 10.921], [2.628, 7.058, 8.723], [5.298, 7.05, 7.964], [6.586, 6.3, 8.556], [10.437, 0.089, 11.046], [7.691, 7.498, 8.621], [9.255, 6.612, 10.751], [1.378, 5.684, 6.96], [10.444, 1.591, 13.975], [3.881, 9.747, 11.265], [9.263, 2.604, 10.151], [2.572, 0.055, 10.768], [4.754, 1.205, 6.446], [3.985, 2.627, 6.783], [7.771, 0.553, 10.076], [10.272, 2.993, 14.744], [5.816, 10.239, 8.417], [1.142, 0.468, 6.229], [6.118, 7.773, 11.996], [9.658, 3.0, 8.669], [2.45, 3.695, 16.217], [2.437, 2.69, 6.235], [2.898, 4.636, 13.111], [10.167, 6.987, 8.415], [9.268, 5.923, 12.179], [4.398, 4.78, 9.925], [8.044, 9.695, 12.226], [7.506, 3.908, 5.321], [1.312, 8.276, 10.676], [6.215, 0.64, 9.706], [3.308, 9.922, 7.539], [1.497, 1.036, 13.878], [5.055, 7.336, 6.376], [1.16, 9.856, 10.25], [9.067, 7.494, 9.433], [6.626, 5.882, 10.148], [9.572, 1.823, 12.617], [9.194, 9.008, 9.814], [3.739, 4.787, 11.568], [1.452, 8.335, 6.635], [1.031, 9.946, 8.635], [2.608, 7.342, 10.288], [3.866, 3.046, 11.355], [5.306, 8.948, 6.153], [2.681, 6.024, 11.189], [7.715, 5.898, 12.658], [5.923, 6.235, 5.511], [10.247, 4.506, 8.821], [1.723, 9.815, 7.213], [6.281, 4.722, 6.082], [6.855, 5.044, 7.571], [4.933, 3.802, 6.154], [8.547, 2.899, 7.49], [9.44, 5.187, 6.417], [0.447, 2.175, 8.084], [0.943, 2.064, 6.514], [4.836, 10.209, 7.111], [9.001, 10.016, 15.942], [8.98, 3.007, 11.683], [2.062, 6.33, 15.338], [8.895, 3.953, 15.771], [0.578, 6.044, 24.422], [0.572, 8.486, 24.484], [9.327, 2.098, 24.061], [2.323, 6.093, 22.463], [4.073, 6.043, 24.42], [2.324, 0.846, 22.479], [2.323, 7.339, 24.052], [5.889, 6.026, 20.408], [6.498, 2.536, 19.824], [9.324, 8.818, 22.67], [0.437, 7.484, 16.983], [5.826, 2.098, 24.061], [3.931, 10.192, 20.868], [5.51, 0.846, 20.193], [3.901, 1.96, 19.702], [2.366, 5.668, 19.927], [5.821, 6.097, 22.463], [4.717, 5.643, 15.743], [0.577, 4.681, 22.945], [2.324, 3.564, 22.664], [7.575, 8.486, 24.485], [0.575, 3.243, 24.48], [7.523, -0.198, 20.675], [9.324, 7.342, 24.054], [9.285, 8.02, 19.065], [1.761, 7.507, 19.124], [5.556, 7.535, 19.19], [1.006, 1.19, 18.852], [2.0, 3.962, 18.985], [9.226, 6.282, 20.354], [4.074, 9.933, 22.961], [0.571, 9.988, 20.586], [9.327, 6.094, 22.466], [9.854, 1.278, 20.474], [7.576, 9.934, 22.964], [5.826, 3.569, 22.666], [7.576, 0.801, 24.438], [2.325, 2.096, 24.062], [0.574, 9.933, 22.962], [9.328, 3.564, 22.662], [7.578, 4.68, 22.943], [0.578, 0.799, 24.438], [4.073, 8.484, 24.482], [0.6, 9.204, 18.566], [4.076, 0.798, 24.437], [3.618, 6.026, 18.154], [4.099, 5.158, 20.825], [8.811, 5.499, 18.546], [5.876, 10.227, 18.535], [5.826, 8.822, 22.674], [7.578, 3.243, 24.476], [5.825, 0.85, 22.479], [5.824, 7.34, 24.052], [6.214, 0.964, 13.354], [5.724, 9.725, 16.449], [9.708, 10.057, 17.422], [4.074, 4.68, 22.945], [2.324, 8.819, 22.671], [7.646, 4.885, 20.78], [9.326, 0.845, 22.48], [7.497, 7.406, 20.785], [7.573, 6.046, 24.416], [0.788, 2.22, 21.187], [2.365, 1.078, 20.44], [0.501, 5.4, 20.736], [1.59, 1.305, 16.449], [4.074, 3.241, 24.478], [8.832, 6.975, 17.078], [2.6, 7.378, 17.134], [7.244, 8.774, 19.355], [9.683, 5.806, 15.584], [0.409, 7.273, 14.88], [7.26, 5.807, 16.401], [6.199, 2.77, 13.343], [4.676, 3.225, 14.435], [1.436, 8.866, 14.739], [3.415, 4.568, 14.881], [7.086, 8.081, 17.343], [7.624, 3.652, 18.908], [7.671, 3.114, 17.177], [2.159, 9.43, 17.248], [4.191, 9.606, 12.85], [6.074, 5.056, 18.611], [1.371, 2.851, 17.616], [9.156, 2.82, 19.544], [6.189, 9.445, 12.91], [4.529, 8.043, 16.734], [10.279, 6.742, 13.176], [5.632, 6.416, 17.249], [2.282, 0.027, 15.367], [6.227, 8.881, 14.626], [7.47, 3.264, 14.511], [4.12, 0.164, 15.622], [10.274, 3.548, 17.263], [9.186, 8.426, 15.441], [9.737, 0.406, 14.837], [7.504, 0.045, 16.163], [7.365, 3.146, 11.847]]}, "run_times": ["melt and quench of 2 cells with the learned potential PET-MAD, 64 runs (172 atoms): 3,466 to 6,627 s each on 4 vCPUs (AMD EPYC, Intel Xeon).", "r²SCAN relaxation, 128 runs (172 atoms): 137 to 808 s each on 16 vCPUs (AMD EPYC, Intel Xeon).", "HSE06 single point, 4 runs (172 atoms): 474 to 618 s each on 16 vCPUs (AMD EPYC)."]}